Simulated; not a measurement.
{"formula": "Na2CdZn2O4", "space_group": "C2/m", "property": "effective masses", "method": {"name": "r²SCAN without spin–orbit coupling or phonons, as the bare bands' conductivity masses, averaged over each edge's carriers at 300 K", "program": "The DFT code and BoltzTraP2 26.3.1", "known_error": "In our tests against HSE06 with spin–orbit coupling, r²SCAN's mean masses were 8% off for the electrons of 12 semiconductors and 13% off for the holes of nine, which were mostly too light."}, "notes": ["A carrier's mass is the harmonic mean over directions.", "The distance to the next band is the least at one k-point, among the states within 0.1 eV of the edge.", "Coordinates of k are in the reciprocal axes of the conventional cell.", "The remaining notes are on the crystal's structure and ground state.", "The gap of an oxide of Zn, Cd, In or tetravalent Sn in r²SCAN is often half the real one."], "structure": {"cell": {"a": 10.965, "b": 3.289, "c": 8.233, "beta": 125.98}, "sites": [["Na", "4i", 0.1865, 0, 0.8024], ["Cd", "2a", 0, 0, 0], ["Zn", "4i", 0.3673, 0, 0.6334], ["O", "4i", 0.2369, 0, 0.3401], ["O", "4i", 0.432, 0, 0.129]], "relaxed_in": "r²SCAN", "starting_structure": "a calculated one from the Alexandria database"}, "values": {"electron_mass_mₑ": 0.34, "electron_masses_by_direction_mₑ": {"at 7° from the normal to the ab plane": 0.3, "at 7° from a": 0.36, "along b": 0.37}, "electron_density_of_states_mass_mₑ": 0.33, "effective_density_of_conduction_states_at_300_K_per_cm3": 4.8e+18, "conduction_bottom_at": "Γ", "distance_to_the_next_conduction_band_eV": 3.56, "hole_mass_mₑ": 2.2, "hole_masses_by_direction_mₑ": {"along b": 0.8, "at 4° from the normal to the bc plane": 19, "at 4° from c": 25}, "hole_density_of_states_mass_mₑ": 5.0, "effective_density_of_valence_states_at_300_K_per_cm3": 2.8e+20, "valence_top_at": "zone-boundary point k = (1, 0, −0.5)", "distance_to_the_next_valence_band_eV": 0.26}, "ground_state": {"method": "r²SCAN", "program": "dft", "energy_above_hull_meV_per_atom": 24, "magnetic_order": "none"}, "run_times": {"this_property": ["r²SCAN single point with band energies (9 atoms, 81 k-points, bands at 128 k-points): 7 s on 4 vCPUs (AMD EPYC).", "r²SCAN single point with band energies, 4 runs (9 atoms, 81 k-points): from 6 s to 9 s (both of those: bands at 320 k-points) on 16 vCPUs, summing to 30 s.", "BoltzTraP2, band interpolation and Boltzmann transport (9 atoms, 3 bands, 645 irreducible k-points): 9 s on 4 vCPUs (AMD EPYC).", "Together these used 9.1 vCPU-minutes."]}}